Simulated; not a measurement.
{"formula": "NbFeSb", "space_group": "F-43m", "property": "the elastic constants, and the bulk, shear and Young's moduli", "method": {"name": "small strains, starting from the crystal as relaxed in optB88-vdW", "program": "VASP 6.6.1", "run_in": "optB88-vdW", "as_run": ["VASP strained the relaxed crystal, in optB88-vdW."], "in_general": "The cell is strained slightly along each independent direction, its atoms are relaxed, and the elastic constants are read from the stresses, in the ground state's own method and magnetic order. The moduli are Hill's means for a dense polycrystal at 0 K. They say how a perfect crystal gives at first, and nothing of when it yields or breaks. Our DFT code, VASP or ABINIT gives the forces and stresses, and our own scripts fit the constants to them. Outside our DFT code they also relax the atoms, and they correct VASP's stress for its cutoff."}, "notes": ["VASP strained the relaxed crystal, in optB88-vdW."], "structure": {"cell": {"a": 5.956}, "sites": [["Nb", "4a", 0, 0, 0], ["Fe", "4c", 0.25, 0.25, 0.25], ["Sb", "4b", 0.5, 0.5, 0.5]], "relaxed_in": "optB88-vdW", "starting_structure": "a calculated one from the Materials Project"}, "values": {"bulk_modulus_in_GPa": 166, "shear_modulus_in_GPa": 78, "Young's_modulus_in_GPa": 202}, "notes_on_the_results": {"notes": ["Elastic constants in GPa (atoms relaxed under strains of about 1%): C₁₁ = 309, C₁₂ = 95.3, C₄₄ = 63.0.", "A polycrystal, by Hill's mean: bulk modulus 166 GPa, shear modulus 77.9 GPa, Young's modulus 202 GPa, Poisson's ratio 0.30."]}, "run_times": {"this_calculation": ["The learned potential PET-OMat, finite-difference Hessian to precondition DFT's relaxation, 2 runs (3 atoms): 11 s each on 4 vCPUs (AMD EPYC).", "VASP, optB88-vdW relaxation in a fixed cell for the elastic constants, 2 runs (3 atoms, 1,024 k-points, 3 steps): 2.5 to 2.7 min each on 16 vCPUs (Intel Xeon).", "Together these used 85 vCPU-minutes."]}}